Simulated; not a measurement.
{"series": "The ions of WOₙS, in the gas", "what_changes": "the number of O ligands, n", "about": "These values are gathered from the members' own records, and the series may have further members that aren't given here. A pair of members is compared in the methods that have both. The methods disagree on it if two put it in opposite orders, each by more than any stated margin, and it's otherwise too close to tell if one is within that margin. Signs are counted likewise. A percentage is null where the mean size is within the margin. Agreement between methods doesn't show that they're right.", "quantities": [{"quantity": "the vertical ionisation energy, in eV", "methods_and_checks": ["Single points in PySCF, in a triple-zeta basis with diffuse functions (quadruple zeta for CCSD(T)), on ωB97X-D3(BJ) structures, with a shared spin–orbit shift and, unless the value is vertical, zero-point energy. A member may never have been made. The check that follows covers only the members that are marked as within it. On 24 measured vertical ionisation energies of transition metals' compounds (d⁰ and d¹⁰ halides and oxides, metallocenes and two carbonyls), ωB97M-V is off by a mean of 0.22 eV (2.3%), which passes the limit of 5% that was set beforehand, as do its trends."], "members": [{"member": "WS", "note": "The methods disagree on the spin of WS: the quintet is lower in PBE0-D3(BJ) and r²SCAN-D4, by up to 0.31 eV. The relaxed WS is taken as the triplet in every method. The methods disagree on the spin of WS: the singlet is lower in r²SCAN-D4, by up to 0.03 eV. The relaxed WS is taken as the triplet in every method. Its own record has more doubts.", "ωB97M-V": 7.65, "PBE0-D3(BJ)": 7.3, "r²SCAN-D4": 7.15, "B2GP-PLYP-D3(BJ)": 7.54, "CCSD(T)": 7.54}, {"member": "WOS", "note": "The methods disagree on the spin of WOS: the triplet is lower in PBE0-D3(BJ), by up to 0.05 eV. The relaxed WOS is taken as the singlet in every method. In the reference determinant of B2GP-PLYP-D3(BJ), WOS⁺ at the neutral's structure is a mixture of spins (⟨S²⟩ is 1.15, against 0.75 for a pure doublet), which makes B2GP-PLYP-D3(BJ) less sure. Its own record has more doubts.", "ωB97M-V": 8.46, "PBE0-D3(BJ)": 8.36, "r²SCAN-D4": 8.37, "B2GP-PLYP-D3(BJ)": 8.44, "CCSD(T)": 8.24}, {"member": "WO2S", "ωB97M-V": 9.86, "PBE0-D3(BJ)": 9.83, "r²SCAN-D4": 9.77, "B2GP-PLYP-D3(BJ)": 9.88, "CCSD(T)": 9.85}], "agreement": {"margin": 0.05, "all methods": {"on_each_member's_sign": {"agree": 3, "disagree": 0}, "on_each_pair's_order": {"agree": 3, "disagree": 0}}, "PBE0-D3(BJ) against ωB97M-V": {"on_each_member's_sign": {"agree": 3, "disagree": 0}, "on_each_pair's_order": {"agree": 3, "disagree": 0}, "mean_difference": -0.16, "mean_absolute_difference_as_percent_of_the_mean_size": 1.8, "mean_absolute_difference_in_changes_between_members_as_percent_of_their_mean_size": 14.5}, "r²SCAN-D4 against ωB97M-V": {"on_each_member's_sign": {"agree": 3, "disagree": 0}, "on_each_pair's_order": {"agree": 3, "disagree": 0}, "mean_difference": -0.227, "mean_absolute_difference_as_percent_of_the_mean_size": 2.6, "mean_absolute_difference_in_changes_between_members_as_percent_of_their_mean_size": 18.6}, "B2GP-PLYP-D3(BJ) against ωB97M-V": {"on_each_member's_sign": {"agree": 3, "disagree": 0}, "on_each_pair's_order": {"agree": 3, "disagree": 0}, "mean_difference": -0.0367, "mean_absolute_difference_as_percent_of_the_mean_size": 0.6, "mean_absolute_difference_in_changes_between_members_as_percent_of_their_mean_size": 5.9}, "CCSD(T) against ωB97M-V": {"on_each_member's_sign": {"agree": 3, "disagree": 0}, "on_each_pair's_order": {"agree": 3, "disagree": 0}, "mean_difference": -0.113, "mean_absolute_difference_as_percent_of_the_mean_size": 1.3, "mean_absolute_difference_in_changes_between_members_as_percent_of_their_mean_size": 9.5}}}, {"quantity": "the adiabatic ionisation energy, in eV", "methods_and_checks": ["Single points in PySCF, in a triple-zeta basis with diffuse functions (quadruple zeta for CCSD(T)), on ωB97X-D3(BJ) structures, with a shared spin–orbit shift and, unless the value is vertical, zero-point energy. A member may never have been made. Each ion has the lowest form that any start reached. Other isomers weren't searched for, and may lie lower. The check that follows covers only the members that are marked as within it. On 23 measured adiabatic ionisation energies of transition metals' compounds (small oxides, carbonyls, Cp compounds and three monofluorides), ωB97M-V is off by a mean of 0.22 eV (2.9%), which passes the limit of 5% that was set beforehand, as do its trends."], "members": [{"member": "WS", "note": "The methods disagree on the spin of WS: the quintet is lower in PBE0-D3(BJ) and r²SCAN-D4, by up to 0.31 eV. The relaxed WS is taken as the triplet in every method. The methods disagree on the spin of WS: the singlet is lower in r²SCAN-D4, by up to 0.03 eV. The relaxed WS is taken as the triplet in every method. Its own record has more doubts.", "ωB97M-V": 7.64, "PBE0-D3(BJ)": 7.3, "r²SCAN-D4": 7.15, "B2GP-PLYP-D3(BJ)": 7.52, "CCSD(T)": 7.55}, {"member": "WOS", "note": "The methods disagree on the spin of WOS: the triplet is lower in PBE0-D3(BJ), by up to 0.05 eV. The relaxed WOS is taken as the singlet in every method. In ωB97M-V, WOS is a mixture of spins (⟨S²⟩ is 0.66, against 0.00 for a pure singlet), and no energy is corrected for that. Its own record has more doubts.", "ωB97M-V": 8.39, "PBE0-D3(BJ)": 8.29, "r²SCAN-D4": 8.32, "B2GP-PLYP-D3(BJ)": 8.32, "CCSD(T)": 8.22}, {"member": "WO2S", "ωB97M-V": 9.59, "PBE0-D3(BJ)": 9.55, "r²SCAN-D4": 9.52, "B2GP-PLYP-D3(BJ)": 9.55, "CCSD(T)": 9.61}], "agreement": {"margin": 0.05, "all methods": {"on_each_member's_sign": {"agree": 3, "disagree": 0}, "on_each_pair's_order": {"agree": 3, "disagree": 0}}, "PBE0-D3(BJ) against ωB97M-V": {"on_each_member's_sign": {"agree": 3, "disagree": 0}, "on_each_pair's_order": {"agree": 3, "disagree": 0}, "mean_difference": -0.16, "mean_absolute_difference_as_percent_of_the_mean_size": 1.9, "mean_absolute_difference_in_changes_between_members_as_percent_of_their_mean_size": 15.4}, "r²SCAN-D4 against ωB97M-V": {"on_each_member's_sign": {"agree": 3, "disagree": 0}, "on_each_pair's_order": {"agree": 3, "disagree": 0}, "mean_difference": -0.21, "mean_absolute_difference_as_percent_of_the_mean_size": 2.5, "mean_absolute_difference_in_changes_between_members_as_percent_of_their_mean_size": 21.5}, "B2GP-PLYP-D3(BJ) against ωB97M-V": {"on_each_member's_sign": {"agree": 3, "disagree": 0}, "on_each_pair's_order": {"agree": 3, "disagree": 0}, "mean_difference": -0.0767, "mean_absolute_difference_as_percent_of_the_mean_size": 0.9, "mean_absolute_difference_in_changes_between_members_as_percent_of_their_mean_size": 4.1}, "CCSD(T) against ωB97M-V": {"on_each_member's_sign": {"agree": 3, "disagree": 0}, "on_each_pair's_order": {"agree": 3, "disagree": 0}, "mean_difference": -0.08, "mean_absolute_difference_as_percent_of_the_mean_size": 1.1, "mean_absolute_difference_in_changes_between_members_as_percent_of_their_mean_size": 9.7}}}, {"quantity": "the adiabatic electron affinity, in eV", "methods_and_checks": ["Single points in PySCF, in a triple-zeta basis with diffuse functions (quadruple zeta for CCSD(T)), on ωB97X-D3(BJ) structures, with a shared spin–orbit shift and, unless the value is vertical, zero-point energy. A member may never have been made. Each ion has the lowest form that any start reached. Other isomers weren't searched for, and may lie lower. The check that follows covers only the members that are marked as within it. On 36 measured adiabatic electron affinities of transition metals' compounds (mostly oxides and carbonyls, with only two halides), ωB97M-V is off by a mean of 0.20 eV (9.8%), which passes the limit of 12% that was set beforehand, as do its trends."], "members": [{"member": "WS", "note": "The methods disagree on the spin of WS: the quintet is lower in PBE0-D3(BJ) and r²SCAN-D4, by up to 0.31 eV. The relaxed WS is taken as the triplet in every method. The methods disagree on the spin of WS: the singlet is lower in r²SCAN-D4, by up to 0.03 eV. The relaxed WS is taken as the triplet in every method. Its own record has more doubts.", "ωB97M-V": 1.6, "PBE0-D3(BJ)": 1.63, "r²SCAN-D4": 1.72, "B2GP-PLYP-D3(BJ)": 1.39, "CCSD(T)": 1.52}, {"member": "WOS", "note": "The methods disagree on the spin of WOS: the triplet is lower in PBE0-D3(BJ), by up to 0.05 eV. The relaxed WOS is taken as the singlet in every method. In ωB97M-V, WOS is a mixture of spins (⟨S²⟩ is 0.66, against 0.00 for a pure singlet), and no energy is corrected for that.", "ωB97M-V": 2.36, "PBE0-D3(BJ)": 2.33, "r²SCAN-D4": 2.19, "B2GP-PLYP-D3(BJ)": 2.07, "CCSD(T)": 2.25}, {"member": "WO2S", "ωB97M-V": 3.75, "PBE0-D3(BJ)": 3.59, "r²SCAN-D4": 3.54, "B2GP-PLYP-D3(BJ)": 3.39, "CCSD(T)": 3.56}], "agreement": {"margin": 0.05, "all methods": {"on_each_member's_sign": {"agree": 3, "disagree": 0}, "on_each_pair's_order": {"agree": 3, "disagree": 0}}, "PBE0-D3(BJ) against ωB97M-V": {"on_each_member's_sign": {"agree": 3, "disagree": 0}, "on_each_pair's_order": {"agree": 3, "disagree": 0}, "mean_difference": -0.0533, "mean_absolute_difference_as_percent_of_the_mean_size": 2.9, "mean_absolute_difference_in_changes_between_members_as_percent_of_their_mean_size": 8.8}, "r²SCAN-D4 against ωB97M-V": {"on_each_member's_sign": {"agree": 3, "disagree": 0}, "on_each_pair's_order": {"agree": 3, "disagree": 0}, "mean_difference": -0.0867, "mean_absolute_difference_as_percent_of_the_mean_size": 6.5, "mean_absolute_difference_in_changes_between_members_as_percent_of_their_mean_size": 15.3}, "B2GP-PLYP-D3(BJ) against ωB97M-V": {"on_each_member's_sign": {"agree": 3, "disagree": 0}, "on_each_pair's_order": {"agree": 3, "disagree": 0}, "mean_difference": -0.287, "mean_absolute_difference_as_percent_of_the_mean_size": 11.2, "mean_absolute_difference_in_changes_between_members_as_percent_of_their_mean_size": 7.0}, "CCSD(T) against ωB97M-V": {"on_each_member's_sign": {"agree": 3, "disagree": 0}, "on_each_pair's_order": {"agree": 3, "disagree": 0}, "mean_difference": -0.127, "mean_absolute_difference_as_percent_of_the_mean_size": 4.9, "mean_absolute_difference_in_changes_between_members_as_percent_of_their_mean_size": 5.1}}}, {"quantity": "the peak of the total cross section for ionisation by electrons, in Å²", "methods_and_checks": ["The binary-encounter-Bethe (BEB) model, on PySCF's Hartree–Fock orbitals with its threshold moved to DFT's ionisation energy, or on G₀W₀'s levels from ωB97X-D3(BJ). Both have core potentials beyond Ne. On 1 measured peak cross section of a transition metal's compound, BEB on Hartree–Fock's levels is off by 0.30 Å² (2.0%), but that is too few to judge."], "members": [{"member": "WS", "note": "The methods disagree on the spin of WS: the quintet is lower in PBE0-D3(BJ) and r²SCAN-D4, by up to 0.31 eV. The relaxed WS is taken as the triplet in every method. The methods disagree on the spin of WS: the singlet is lower in r²SCAN-D4, by up to 0.03 eV. The relaxed WS is taken as the triplet in every method. Its own record has more doubts.", "BEB on Hartree–Fock's levels": 9.01, "BEB on G₀W₀'s levels": 11.1}, {"member": "WOS", "note": "The methods disagree on the spin of WOS: the triplet is lower in PBE0-D3(BJ), by up to 0.05 eV. The relaxed WOS is taken as the singlet in every method. In ωB97M-V, WOS is a mixture of spins (⟨S²⟩ is 0.66, against 0.00 for a pure singlet), and no energy is corrected for that.", "BEB on Hartree–Fock's levels": 10.0, "BEB on G₀W₀'s levels": 11.0}, {"member": "WO2S", "BEB on Hartree–Fock's levels": 10.2, "BEB on G₀W₀'s levels": 11.7}], "agreement": {"BEB on G₀W₀'s levels against BEB on Hartree–Fock's levels": {"on_each_member's_sign": {"agree": 3, "disagree": 0}, "on_each_pair's_order": {"agree": 2, "disagree": 1}, "mean_difference": 1.53, "mean_absolute_difference_as_percent_of_the_mean_size": 15.7, "mean_absolute_difference_in_changes_between_members_as_percent_of_their_mean_size": 91.6}}}, {"quantity": "the mean static electronic polarisability, in Å³", "methods_and_checks": ["ωB97M-V without its VV10 term, in PySCF, with all electrons in x2c-TZVPPall and diffuse functions. The polarisability is the electronic part alone, from the dipole in small static fields. The check that follows covers only the members that are marked as within it. On 16 measured polarisabilities (of hydrides, halides, three metallocenes and OsO4), ωB97M-V is off by a mean of 0.31 Å³ (3.6%), which passes the limit of 6% that was set beforehand, as do its trends."], "members": [{"member": "WS", "note": "The methods disagree on the spin of WS: the quintet is lower in PBE0-D3(BJ) and r²SCAN-D4, by up to 0.31 eV. The relaxed WS is taken as the triplet in every method. The methods disagree on the spin of WS: the singlet is lower in r²SCAN-D4, by up to 0.03 eV. The relaxed WS is taken as the triplet in every method. Its own record has more doubts.", "ωB97M-V": 13.8}, {"member": "WOS", "note": "The methods disagree on the spin of WOS: the triplet is lower in PBE0-D3(BJ), by up to 0.05 eV. The relaxed WOS is taken as the singlet in every method. In ωB97M-V, WOS is a mixture of spins (⟨S²⟩ is 0.66, against 0.00 for a pure singlet), and no energy is corrected for that.", "ωB97M-V": 11.4}, {"member": "WO2S", "ωB97M-V": 9.81}]}]}